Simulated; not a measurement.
{"formula": "Ba3Cu4Si4", "space_group": "C2/m", "property": "plasma frequency and Fermi velocity", "method": {"name": "r²SCAN", "program": "The DFT code and BoltzTraP2 26.3.1", "known_error": "In our tests on 28 metals, its plasma frequencies missed the measured ones by 13% in the median and were mostly too high, most of all in the magnets Fe and FeSn, at 1.7 and 2.6 times the measured."}, "notes": ["BoltzTraP2 interpolated the bands from 1826 irreducible k-points. The sums over the Fermi surface are at 300 K, without spin–orbit coupling. The plasma frequency is Drude's, unscreened. All electrons are taken to have one mean free path λ, which isn't calculated. Correlations that make electrons heavier are left out."], "structure": {"cell": {"a": 24.705, "b": 4.253, "c": 4.752, "beta": 100.56}, "sites": [["Ba", "2a", 0, 0, 0], ["Ba", "4i", 0.3499, 0, 0.8603], ["Cu", "4i", 0.0993, 0, 0.6005], ["Cu", "4i", 0.2529, 0, 0.3161], ["Si", "4i", 0.2017, 0, 0.7159], ["Si", "4i", 0.4509, 0, 0.4542]], "relaxed_in": "r²SCAN", "starting_structure": "a calculated one from the Alexandria database"}, "values": {"plasma_frequency_eV": 2.84, "rms_fermi_velocity_1e5_m_per_s": 3.51, "resistivity_times_mean_free_path_1e-16_ohm_m2": 22.5, "lowest_plasma_frequency_eV": 2.53, "highest_plasma_frequency_eV": 3.37, "resistivity_times_mean_free_path_along_best_axis_1e-16_ohm_m2": 16.2, "resistivity_times_mean_free_path_along_worst_axis_1e-16_ohm_m2": 30.0}, "ground_state": {"method": "r²SCAN", "program": "dft", "energy_above_hull_meV_per_atom": 105, "magnetic_order": "none"}, "notes_on_the_results": {"notes": ["The plasma frequency is 3.37 eV along b, 2.54 at 5° from c and 2.53 at 5° from the normal to the bc plane, with a root mean square of 2.84. On their own k-mesh, these sums have 0.56 states per eV and atom at the Fermi level.", "The resistivity times λ is 16.2 × 10⁻¹⁶ Ω m² along b, 26.2 at 3° from c and 30.0 at 3° from the normal to the bc plane, with a harmonic mean of 22.5."]}, "run_times": {"this_property": ["r²SCAN single point with band energies, 8 runs (11 atoms, 192 k-points): from 8 s (bands at 85 k-points) to 40 s (bands at 913 k-points) on 16 vCPUs (AMD EPYC), summing to 2.7 min.", "BoltzTraP2, band interpolation and Boltzmann transport, 4 runs (11 atoms, 7 bands): from 3 s (85 irreducible k-points) to 15 s (1,826 irreducible k-points) on 4 vCPUs (AMD EPYC), summing to 25 s.", "Together these used 45 vCPU-minutes."]}}